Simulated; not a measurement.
{"formula": "Cs2WOF5", "space_group": "I4mm", "property": "Bader charges", "method": {"name": "r²SCAN+U (U = 3 eV on W), with Bader's analysis of the density", "program": "our DFT code", "known_error": "In our tests on over 100 crystals, our DFT code's and VASP's mean charges of an element differed by 0.01 e in the median, and by about 0.3 e at most, in perchlorates, where our DFT code's match a calculation with all the electrons."}, "notes": ["A Bader charge is not an oxidation state: in a salt it's usually smaller, and in an alloy it also counts how the atoms share the space.", "Our own script averages the atoms' charges, and gives any maximum of the density on a bond between two like atoms of a non-metal or metalloid to those atoms.", "The values leave out spin–orbit coupling.", "The remaining notes are on the crystal's structure and ground state.", "The gap in r²SCAN+U may be too narrow, but a U on Mo or W can also open a gap in a crystal that is really a metal.", "The magnetic orders were compared without spin–orbit coupling, which is strong on W, and can change which is lowest.", "r²SCAN+U can choose the wrong magnetic order, or give one to a crystal that really has none.", "A U can give moments to a compound with one d electron that really has none, as it does the metal SrVO₃, and VO₂, whose ions really pair."], "caution": "The crystal's structure or ground state is in some doubt; see the notes after the results.", "values": {"mean_charges_e": {"Cs": 0.94, "W": 2.97, "O": -1.04, "F": -0.76}, "mean_basin_volumes_Å3": {"Cs": 35.9, "W": 9.7, "O": 18.3, "F": 16.6}}, "structure": {"cell": {"a": 6.471, "c": 9.209}, "sites": [["Cs", "4b", 0, 0.5, 0], ["W", "2a", 0, 0, 0.2387], ["O", "2a", 0, 0, 0.0508], ["F", "2a", 0, 0, 0.4577], ["F", "8c", 0.2142, 0.2142, 0.2626]], "relaxed_in": "r²SCAN+U (U = 3 eV on W)", "starting_structure": "a guess, made by putting other elements into another crystal's structure, and relaxing or resizing it with learned potentials"}, "ground_state": {"method": "r²SCAN+U", "program": "our DFT code", "energy_above_hull_meV_per_atom": 0, "magnetic_order": "ferromagnetic", "kind_of_order_is_decided_in_this_method": false}, "notes_on_the_results": {"notes": ["The basins leave out 5% of the cell, where the density is under 0.001 electrons per bohr³.", "The remaining notes are on the crystal's structure and ground state.", "The magnetic order is undecided, since the lowest states are too close to rank with confidence.", "The gap depends on the order: in r²SCAN+U and on the same k-points, another state, with opposed spins and no net moment, has a gap that is 0.08 eV wider."]}, "run_times": {"this_property": ["Our DFT code, r²SCAN+U single point with Bader charges (9 atoms, 6×6×6 k-mesh, spin-polarised): 67 s on 4 vCPUs (Intel Xeon)."]}}